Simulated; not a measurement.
{"formula": "HfS", "space_group": "P6_3/mmc", "property": "band gap", "method": {"name": "HSE06, without phonons or spin–orbit coupling", "program": "dft", "known_error": "In our tests HSE06 closed several narrow gaps, of up to 0.3 eV, and an optical one of 0.75 eV. A zero can also be false where the real crystal has a lower symmetry."}, "notes": ["The calculation keeps the crystal's symmetry, so it could miss a gap that needs orbitals or charges to order, or atoms to pair."], "values": {"band_gap_eV": 0.0}, "structure": {"cell": {"a": 3.331, "c": 7.056}, "sites": [["Hf", "2a", 0, 0, 0], ["S", "2c", "1/3", "2/3", 0.25]], "relaxed_in": "r²SCAN", "starting_structure": "a calculated one from the Alexandria database"}, "ground_state": {"method": "r²SCAN", "program": "dft", "energy_above_hull_meV_per_atom": 144, "band_gap_eV": 0.0, "band_gap_with_spin_orbit_eV": 0.0, "magnetic_order": "none"}, "notes_on_the_results": {"notes": ["The remaining notes are on the crystal's structure and ground state.", "The crystal lies 144 meV per atom above another structure of this formula, one from the Materials Project in space group P-6m2."]}, "run_times": {"this_property": ["HSE06 single point with band energies (4 atoms, 256 k-points, bands at 8 k-points): 20 s on 16 vCPUs (Intel Xeon)."]}}